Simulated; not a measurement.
{"material": "amorphous SiO₂/largely crystalline HfO₂ with an oxide layer of 75% Sc and 25% Ga", "family": "dipole layers between amorphous silica and largely crystalline hafnia", "design": {"dopant": "Ga", "codopant": "Sc", "share": 75}, "added_cations_1e14_per_cm2": {"Ga": 1.81, "Sc": 5.44}, "method": "Learned potentials made this structure. NEP89 quenched the two films, and PET-MAD relaxed them, and then, with every mass set to 25 u, melted the middle of the stack at 5000 K, held it at 3200 K for 4.5 ps, cooled it to 1400 K in 9 ps and then to 100 K, and relaxed it. r²SCAN at 500 eV (PAW, Γ point, dipole correction) then relaxed it for up to 12 steps, towards 0.12 eV/Å. Atoms tagged 0 stayed where the potentials put them, and those tagged 2 moved as one body. The undoped stacks' and crystalline oxides' values were calculated beforehand in the DFT code, with the same PAW files. A threshold shift is the vacuum step of a blank, which is the same stack with a layer of HfO₂, less this stack's.", "check_against_measurements": "This method missed its check: for six elements, differences between mean shifts were 0.32 V off, where 0.25 was allowed and predicting no change gives 0.44. That supports a large change's direction, and not its size. The other quantities are unchecked. No measured shift was compared for Ga. Measured with Sc alone, in other stacks: −0.05 V for a whole film of its oxide, with fixed charge taken out (Adachi et al., ECS Transactions 11(4), 157, 2007).", "limits": "There is no silicon channel, gate metal or fixed charge, and the layer was put at the interface by hand. The potentials have no explicit long-range electrostatics. PET-MAD's energies favour large dipoles more than r²SCAN's do, so it probably exaggerates differences between layers. The slab's free faces can set its gap. The melt's height is fixed by an assumed volume for each oxide, which the added thickness mostly repeats.", "note": "This is one small glass. Its step scatters from glass to glass by 0.6 to 1.2 V, depending on the layer, so only the mean of many is a prediction. A state's shares are as the DFT code divides it among the atoms, and another division would give other shares.", "zero_of_the_shifts": "The blank only adds HfO₂ to HfO₂, which should shift nothing, yet its vacuum step lies 0.26 ± 0.05 V from that of the stack with no layer, for an unknown cause. So the zero of these shifts is unsure by about that much, and those from the blank were mostly more negative than the measured ones. This layer's mean shift is negative from the blank and positive from the stack with no layer, so the calculation doesn't show which way it moves a threshold.", "threshold_shift_of_all_cells_V": {"mean": -0.206, "standard_error": 0.065, "cells": 125, "mean_from_the_stack_with_no_layer": 0.062}, "r2SCAN": {"vacuum_step_hafnia_less_silica_eV": -1.355, "slab_gap_eV": 4.451, "highest_filled_state_shares": {"O": 0.94, "Si": 0.0, "Hf": 0.05, "Sc": 0.01, "Ga": 0.0}, "lowest_empty_state_shares": {"O": 0.4, "Si": 0.0, "Hf": 0.53, "Sc": 0.03, "Ga": 0.04}, "threshold_shift_V": -0.55, "largest_force_left_eV_per_angstrom": 0.058, "dopants": {"Ga": {"effective_coordination_number": 4.76, "oxygen_bond_angstrom": 1.927, "share_of_its_oxygens_on_Si": 0.1, "share_of_its_oxygens_on_Hf": 0.8}, "Sc": {"effective_coordination_number": 5.21, "oxygen_bond_angstrom": 2.088, "share_of_its_oxygens_on_Si": 0.2, "share_of_its_oxygens_on_Hf": 0.8}}, "Si_O_Si_bridges": 43, "oxygens_on_one_Si": 10, "O_O_bonds": 0}, "structure_from_the_learned_potentials": {"cell_angstrom": [10.5, 10.5, 28.0], "elements": "O O O O O Si O Si O O O O Si O Si O Si O Si O O O O Si O Si Si Si O Si O O O Si O Si Si O Si Si O O Si O O Si O Si O O O O O O O Si Si O O O O Si O O O O O O Si O O Si O Hf O O O O Hf Hf O O Hf O O Hf O O Hf O Hf O O O O O Hf O Hf O O O O O O O Hf O O O Hf Hf Hf O O Hf O Hf Hf O O O Hf Hf Hf O O O O O O Hf Hf Hf O O Hf O O O O O O Hf O O Sc Ga O O O Sc O O O O Ga Sc Sc O O Sc Sc O", "tags": "00010111010101100110000000010110111000000010110111001100010111111011110112222121121122112121222212112222122121122112121222111122211211121111121211111111111111111111", "positions_angstrom": [[1.98, 3.914, 7.996], [7.871, 2.614, 8.114], [5.545, 5.747, 6.618], [4.941, 7.763, 10.211], [4.013, 0.08, 6.038], [2.399, 1.15, 14.59], [3.61, 5.326, 10.241], [0.582, 4.383, 11.824], [9.98, 6.447, 5.236], [9.589, 3.896, 12.324], [4.756, 4.007, 8.386], [7.457, 0.366, 12.301], [0.583, 4.335, 8.726], [7.026, 9.44, 10.077], [4.352, 1.098, 10.886], [0.914, 9.46, 8.976], [7.845, 2.907, 6.499], [1.412, 3.018, 12.024], [2.038, 0.028, 9.579], [8.814, 4.104, 5.978], [8.344, 1.584, 5.664], [6.611, 7.559, 8.295], [1.002, 4.284, 5.582], [5.262, 9.753, 6.654], [1.362, 9.98, 6.462], [8.335, 0.04, 6.186], [10.143, 5.045, 6.077], [0.978, 1.462, 12.04], [5.351, 8.254, 6.031], [5.392, 4.507, 12.474], [0.171, 1.969, 17.387], [2.798, 0.661, 8.29], [8.43, 6.184, 12.125], [7.213, 0.444, 10.681], [2.198, 2.707, 14.938], [9.176, 7.733, 5.875], [5.084, 4.227, 6.816], [10.095, 8.07, 7.171], [2.203, 3.553, 6.408], [0.196, 9.522, 7.527], [6.27, 3.27, 6.248], [4.989, 9.603, 8.241], [8.628, 0.869, 13.343], [9.394, 0.018, 7.441], [8.49, 1.306, 10.171], [4.325, 3.894, 9.912], [2.123, 1.965, 6.103], [4.041, 6.701, 11.004], [9.992, 1.146, 12.547], [5.098, 6.18, 12.311], [6.756, 10.362, 6.525], [8.835, 9.25, 5.257], [5.838, 1.153, 10.196], [1.096, 0.916, 10.538], [10.26, 2.956, 8.898], [2.582, 0.539, 6.69], [6.294, 7.138, 6.748], [3.629, 2.48, 10.318], [7.734, 7.048, 6.067], [4.195, 4.042, 13.383], [8.128, 3.989, 10.329], [8.232, 4.626, 11.835], [6.961, 4.25, 12.97], [2.744, 7.345, 11.588], [3.382, 10.313, 10.49], [10.331, 5.324, 7.679], [5.56, 3.961, 10.972], [0.698, 4.89, 10.256], [8.726, 2.732, 9.443], [8.235, 2.13, 14.238], [3.7, 4.014, 6.0], [5.879, 8.642, 9.241], [1.428, 0.271, 15.617], [1.978, 7.375, 21.236], [5.475, 0.692, 22.764], [0.227, 1.006, 20.937], [5.474, 3.499, 22.702], [5.532, 4.949, 18.939], [8.978, 2.125, 21.231], [7.541, 9.125, 15.614], [9.034, 10.118, 19.208], [1.975, 0.692, 22.759], [3.675, 4.044, 15.374], [6.469, 8.359, 14.113], [5.479, 8.752, 22.71], [5.479, 7.376, 21.24], [3.825, 7.612, 17.131], [4.062, 0.077, 17.705], [3.728, 10.041, 22.335], [1.934, 7.559, 19.066], [0.229, 10.043, 22.333], [8.871, 4.835, 18.646], [3.727, 1.007, 20.944], [8.978, 5.94, 22.761], [5.473, 5.939, 22.763], [7.232, 8.784, 20.758], [3.575, 8.898, 18.634], [0.227, 6.259, 20.942], [0.122, 9.179, 15.249], [5.51, 2.328, 18.962], [1.976, 5.939, 22.757], [3.727, 6.259, 20.941], [1.974, 3.5, 22.696], [7.227, 6.26, 20.948], [7.062, 7.634, 17.035], [3.721, 3.529, 20.746], [0.225, 4.788, 22.326], [8.944, 10.108, 14.339], [0.227, 8.78, 20.755], [9.042, 7.536, 18.925], [7.429, 8.836, 18.731], [3.723, 4.789, 22.327], [5.476, 2.125, 21.234], [9.416, 9.674, 16.863], [5.502, 3.052, 15.444], [7.229, 10.042, 22.339], [3.876, 0.686, 15.055], [1.976, 2.124, 21.228], [7.206, 3.721, 18.627], [1.981, 8.75, 22.705], [8.976, 3.501, 22.7], [0.222, 3.53, 20.743], [2.078, 1.305, 17.524], [7.432, 3.633, 15.22], [0.11, 8.898, 18.616], [0.489, 5.239, 17.395], [7.225, 3.533, 20.748], [7.228, 1.01, 20.95], [8.979, 8.752, 22.713], [8.934, 5.02, 15.121], [7.447, 2.394, 16.943], [7.226, 4.79, 22.332], [5.424, 1.295, 16.693], [5.433, 6.277, 17.419], [9.071, 7.643, 15.315], [8.982, 0.693, 22.761], [2.045, 6.387, 17.049], [3.802, 8.305, 13.957], [5.192, 5.799, 15.357], [0.559, 8.027, 13.718], [3.55, 4.986, 17.44], [3.736, 8.783, 20.754], [6.308, 0.209, 15.172], [8.979, 7.378, 21.241], [2.45, 5.81, 15.163], [6.921, 10.326, 17.51], [9.61, 6.394, 13.742], [3.989, 3.572, 18.762], [1.738, 10.156, 18.636], [4.654, 0.914, 12.433], [2.102, 2.646, 19.065], [8.854, 1.02, 17.721], [0.881, 5.572, 12.85], [3.691, 2.543, 17.043], [1.963, 0.708, 13.094], [5.485, 7.89, 19.078], [5.164, 7.107, 14.116], [4.992, 10.057, 13.785], [2.217, 7.056, 13.434], [0.9, 8.077, 16.764], [7.072, 4.972, 16.914], [0.026, 3.633, 18.639], [8.914, 6.022, 16.982], [8.834, 2.378, 19.181]]}, "structure_after_r2SCAN": {"cell_angstrom": [10.5, 10.5, 28.0], "elements": "O O O O O Si O Si O O O O Si O Si O Si O Si O O O O Si O Si Si Si O Si O O O Si O Si Si O Si Si O O Si O O Si O Si O O O O O O O Si Si O O O O Si O O O O O O Si O O Si O Hf O O O O Hf Hf O O Hf O O Hf O O Hf O Hf O O O O O Hf O Hf O O O O O O O Hf O O O Hf Hf Hf O O Hf O Hf Hf O O O Hf Hf Hf O O O O O O Hf Hf Hf O O Hf O O O O O O Hf O O Sc Ga O O O Sc O O O O Ga Sc Sc O O Sc Sc O", "tags": "00010111010101100110000000010110111000000010110111001100010111111011110112222121121122112121222212112222122121122112121222111122211211121111121211111111111111111111", "positions_angstrom": [[1.98, 3.914, 7.996], [7.871, 2.614, 8.114], [5.545, 5.747, 6.618], [4.96, 7.788, 10.217], [4.013, 0.08, 6.038], [2.428, 1.243, 14.584], [3.624, 5.352, 10.232], [0.593, 4.447, 11.815], [9.98, 6.447, 5.236], [9.6, 3.977, 12.321], [4.756, 4.007, 8.386], [7.464, 0.411, 12.304], [0.583, 4.335, 8.726], [7.033, 9.457, 10.082], [4.348, 1.119, 10.879], [0.914, 9.46, 8.976], [7.845, 2.907, 6.499], [1.424, 3.083, 12.011], [2.036, 0.036, 9.582], [8.814, 4.104, 5.978], [8.344, 1.584, 5.664], [6.611, 7.559, 8.295], [1.002, 4.284, 5.582], [5.262, 9.753, 6.654], [1.362, 9.98, 6.462], [8.335, 0.04, 6.186], [10.143, 5.045, 6.077], [0.989, 1.527, 12.025], [5.351, 8.254, 6.031], [5.408, 4.561, 12.464], [0.269, 2.095, 17.383], [2.798, 0.661, 8.29], [8.452, 6.257, 12.072], [7.214, 0.465, 10.681], [2.245, 2.795, 14.965], [9.176, 7.733, 5.875], [5.084, 4.227, 6.816], [10.095, 8.07, 7.171], [2.203, 3.553, 6.408], [0.196, 9.522, 7.527], [6.27, 3.27, 6.248], [4.989, 9.603, 8.241], [8.643, 0.954, 13.324], [9.394, 0.018, 7.441], [8.489, 1.321, 10.166], [4.333, 3.916, 9.914], [2.123, 1.965, 6.103], [4.044, 6.733, 10.99], [9.992, 1.234, 12.505], [5.081, 6.226, 12.309], [6.756, 10.362, 6.525], [8.835, 9.25, 5.257], [5.837, 1.168, 10.196], [1.114, 0.955, 10.533], [10.26, 2.956, 8.898], [2.582, 0.539, 6.69], [6.294, 7.138, 6.748], [3.634, 2.506, 10.317], [7.734, 7.048, 6.067], [4.234, 4.078, 13.391], [8.141, 4.013, 10.32], [8.25, 4.696, 11.808], [6.984, 4.346, 12.949], [2.741, 7.386, 11.547], [3.38, 10.33, 10.496], [10.331, 5.324, 7.679], [5.568, 3.992, 10.973], [0.697, 4.924, 10.241], [8.726, 2.746, 9.44], [8.24, 2.231, 14.189], [3.7, 4.014, 6.0], [5.892, 8.654, 9.238], [1.466, 0.371, 15.622], [2.078, 7.515, 21.223], [5.576, 0.832, 22.751], [0.328, 1.145, 20.924], [5.575, 3.639, 22.688], [5.624, 5.075, 18.934], [9.079, 2.265, 21.218], [7.599, 9.224, 15.606], [9.139, 10.248, 19.201], [2.076, 0.832, 22.746], [3.742, 4.126, 15.38], [6.505, 8.432, 14.143], [5.58, 8.892, 22.697], [5.579, 7.516, 21.227], [3.92, 7.736, 17.11], [4.168, 0.19, 17.7], [3.829, 10.181, 22.322], [2.031, 7.684, 19.045], [0.33, 10.183, 22.32], [8.958, 4.963, 18.624], [3.828, 1.146, 20.93], [9.078, 6.08, 22.748], [5.573, 6.078, 22.75], [7.332, 8.924, 20.745], [3.666, 9.016, 18.618], [0.328, 6.398, 20.928], [0.181, 9.272, 15.229], [5.609, 2.449, 18.952], [2.076, 6.079, 22.744], [3.828, 6.399, 20.928], [2.074, 3.639, 22.683], [7.327, 6.4, 20.935], [7.168, 7.741, 17.04], [3.821, 3.669, 20.733], [0.325, 4.928, 22.313], [8.993, 10.219, 14.342], [0.328, 8.919, 20.742], [9.143, 7.663, 18.924], [7.537, 8.966, 18.723], [3.824, 4.929, 22.314], [5.577, 2.264, 21.221], [9.488, 9.76, 16.862], [5.578, 3.15, 15.437], [7.329, 10.182, 22.326], [3.906, 0.776, 15.046], [2.077, 2.264, 21.215], [7.303, 3.838, 18.609], [2.081, 8.89, 22.692], [9.077, 3.64, 22.687], [0.323, 3.67, 20.73], [2.169, 1.422, 17.5], [7.493, 3.744, 15.204], [0.207, 9.013, 18.596], [0.579, 5.368, 17.382], [7.326, 3.673, 20.735], [7.328, 1.15, 20.937], [9.08, 8.891, 22.7], [8.99, 5.139, 15.088], [7.551, 2.509, 16.918], [7.326, 4.93, 22.319], [5.524, 1.399, 16.69], [5.529, 6.398, 17.418], [9.134, 7.75, 15.283], [9.083, 0.833, 22.748], [2.138, 6.509, 17.023], [3.839, 8.384, 13.922], [5.271, 5.885, 15.351], [0.61, 8.115, 13.703], [3.63, 5.107, 17.446], [3.837, 8.922, 20.741], [6.357, 0.299, 15.164], [9.079, 7.518, 21.228], [2.533, 5.908, 15.147], [7.021, 10.453, 17.504], [9.634, 6.508, 13.692], [4.091, 3.691, 18.756], [1.834, 10.272, 18.602], [4.649, 0.962, 12.428], [2.201, 2.762, 19.055], [8.958, 1.14, 17.707], [0.902, 5.643, 12.831], [3.791, 2.66, 17.047], [1.96, 0.787, 13.102], [5.583, 8.006, 19.063], [5.195, 7.186, 14.108], [5.022, 10.137, 13.799], [2.252, 7.123, 13.409], [0.982, 8.184, 16.734], [7.152, 5.086, 16.902], [0.125, 3.763, 18.626], [8.999, 6.138, 16.955], [8.929, 2.509, 19.162]]}, "run_times": ["melt and quench of 2 cells with the learned potential PET-MAD, 64 runs (164 atoms): 4,152 to 5,146 s each on 4 vCPUs (AMD EPYC).", "r²SCAN relaxation, 127 runs (164 atoms): 97 to 1,127 s each on 16 vCPUs (AMD EPYC, Intel Xeon).", "HSE06 single point, 4 runs (164 atoms): 407 to 981 s each on 16 vCPUs (AMD EPYC, Intel Xeon)."]}